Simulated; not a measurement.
{"material": "amorphous SiO₂/largely crystalline HfO₂ with an oxide layer of 75% Li and 25% Ga", "family": "dipole layers between amorphous silica and largely crystalline hafnia", "design": {"dopant": "Li", "codopant": "Ga", "share": 25}, "added_cations_1e14_per_cm2": {"Ga": 1.81, "Li": 5.44}, "method": "Learned potentials made this structure. NEP89 quenched the two films, and PET-MAD relaxed them, and then, with every mass set to 25 u, melted the middle of the stack at 5000 K, held it at 3200 K for 4.5 ps, cooled it to 1400 K in 9 ps and then to 100 K, and relaxed it. r²SCAN at 500 eV (PAW, Γ point, dipole correction) then relaxed it for up to 12 steps, towards 0.12 eV/Å. Atoms tagged 0 stayed where the potentials put them, and those tagged 2 moved as one body. The undoped stacks' and crystalline oxides' values were calculated beforehand in the DFT code, with the same PAW files. A threshold shift is the vacuum step of a blank, which is the same stack with a layer of HfO₂, less this stack's.", "check_against_measurements": "This method missed its check: for six elements, differences between mean shifts were 0.32 V off, where 0.25 was allowed and predicting no change gives 0.44. That supports a large change's direction, and not its size. The other quantities are unchecked. No measured shift was compared for Ga. No measured shift was compared for Li.", "limits": "There is no silicon channel, gate metal or fixed charge, and the layer was put at the interface by hand. The potentials have no explicit long-range electrostatics. PET-MAD's energies favour large dipoles more than r²SCAN's do, so it probably exaggerates differences between layers. The slab's free faces can set its gap. The melt's height is fixed by an assumed volume for each oxide, which the added thickness mostly repeats.", "note": "This is one small glass. Its step scatters from glass to glass by 0.6 to 1.2 V, depending on the layer, so only the mean of many is a prediction. A state's shares are as the DFT code divides it among the atoms, and another division would give other shares.", "zero_of_the_shifts": "The blank only adds HfO₂ to HfO₂, which should shift nothing, yet its vacuum step lies 0.26 ± 0.05 V from that of the stack with no layer, for an unknown cause. So the zero of these shifts is unsure by about that much, and those from the blank were mostly more negative than the measured ones.", "threshold_shift_of_all_cells_V": {"mean": -0.715, "standard_error": 0.075, "cells": 126, "mean_from_the_stack_with_no_layer": -0.449}, "r2SCAN": {"vacuum_step_hafnia_less_silica_eV": -1.77, "slab_gap_eV": 4.084, "highest_filled_state_shares": {"O": 0.93, "Si": 0.04, "Hf": 0.0, "Li": 0.03, "Ga": 0.0}, "lowest_empty_state_shares": {"O": 0.39, "Si": 0.0, "Hf": 0.61, "Li": 0.0, "Ga": 0.0}, "threshold_shift_V": 0.147, "largest_force_left_eV_per_angstrom": 0.08, "dopants": {"Ga": {"effective_coordination_number": 3.84, "oxygen_bond_angstrom": 1.846, "share_of_its_oxygens_on_Si": 0.38, "share_of_its_oxygens_on_Hf": 0.62}, "Li": {"effective_coordination_number": 3.02, "oxygen_bond_angstrom": 1.974, "share_of_its_oxygens_on_Si": 0.69, "share_of_its_oxygens_on_Hf": 0.56}}, "Si_O_Si_bridges": 42, "oxygens_on_one_Si": 12, "O_O_bonds": 0}, "structure_from_the_learned_potentials": {"cell_angstrom": [10.5, 10.5, 28.0], "elements": "O Si O Si O O O Si Si Si Si O O O O O O O Si O O O O O O O O Si Si O O O Si Si Si Si O O O O O Si O Si Si O O Si O O O Si Si Si O O Si O O O O O O O O O O Si Si O O Si O O O O Hf O Hf O Hf O O O O O O O Hf O O O O Hf O Hf Hf Hf Hf Hf O O O O O O O O Hf Hf O O O O O O O O Hf Hf O O Hf O Hf O O Hf O Hf O Hf O O Hf O Hf O Hf Hf O Hf O O Li O Ga Li Li O Li O Li O Li O Ga O", "tags": "11100011011101111000110011011101001011001111000111100000000100000100000112211211111112122112122122112222121111211122211212222222211211212212112211111111111111", "positions_angstrom": [[7.645, 7.702, 16.684], [3.858, 2.121, 12.138], [6.914, 2.657, 10.18], [8.991, 2.382, 6.532], [5.299, 9.043, 7.431], [9.316, 6.219, 5.446], [3.178, 10.207, 15.575], [9.441, 1.434, 11.425], [4.609, 7.704, 8.014], [2.982, 5.024, 11.698], [6.847, 2.663, 11.823], [1.762, 10.17, 10.378], [9.418, 9.768, 7.793], [0.003, 2.606, 11.469], [6.332, 5.682, 14.873], [4.405, 5.873, 11.592], [4.565, 5.031, 9.328], [3.86, 3.095, 8.319], [1.38, 1.75, 6.891], [6.755, 5.609, 5.438], [3.347, 3.629, 12.534], [4.824, 7.584, 9.623], [10.026, 8.776, 5.445], [5.055, 3.831, 6.179], [6.811, 4.084, 12.616], [8.877, 1.007, 9.944], [8.08, 2.36, 7.886], [5.322, 6.113, 10.21], [10.034, 4.481, 15.139], [0.94, 8.498, 12.469], [10.437, 7.407, 7.643], [8.118, 1.783, 12.342], [5.292, 5.45, 6.112], [2.692, 6.386, 6.463], [2.612, 0.804, 9.599], [8.342, 5.941, 9.072], [6.898, 5.794, 10.01], [9.594, 5.476, 9.939], [0.071, 2.704, 6.804], [8.96, 0.892, 5.827], [2.266, 4.498, 10.22], [2.611, 0.959, 14.699], [8.64, 4.526, 14.389], [0.569, 9.452, 11.201], [9.948, 10.167, 6.295], [8.339, 5.241, 7.631], [8.464, 3.611, 5.613], [7.569, 1.546, 9.168], [10.082, 0.017, 11.909], [1.121, 0.532, 14.264], [5.438, 1.936, 12.092], [4.161, 2.634, 6.797], [5.199, 0.071, 7.946], [8.218, 5.172, 6.012], [0.951, 0.298, 6.292], [2.693, 2.35, 6.125], [10.4, 7.28, 6.013], [2.547, 5.174, 7.556], [3.906, 0.121, 8.924], [10.346, 8.512, 10.08], [8.208, 7.57, 8.912], [5.4, 6.366, 7.479], [3.919, 6.022, 5.428], [6.625, 0.3, 8.653], [1.715, 1.569, 8.454], [3.128, 1.812, 10.743], [4.995, 1.237, 6.82], [9.597, 8.398, 8.643], [3.162, 4.442, 8.884], [3.12, 7.67, 7.357], [1.366, 6.71, 5.611], [7.015, 4.356, 14.235], [5.342, 0.931, 16.849], [1.762, 9.715, 22.567], [1.764, 6.217, 22.572], [2.186, 4.791, 17.351], [3.903, 4.293, 18.403], [1.761, 2.714, 22.568], [7.934, 9.641, 15.983], [10.391, 6.16, 18.798], [4.204, 0.95, 18.496], [2.222, 7.585, 17.822], [2.83, 2.479, 18.293], [10.108, 4.482, 16.825], [4.931, 6.216, 18.682], [4.168, 4.467, 20.558], [6.381, 9.767, 14.857], [9.417, 4.473, 20.557], [2.913, 7.966, 22.143], [5.29, 9.703, 18.997], [0.151, 9.768, 18.93], [9.421, 7.965, 20.558], [4.985, 4.284, 16.815], [2.91, 0.965, 22.14], [6.688, 0.968, 20.754], [0.881, 6.406, 16.91], [0.327, 9.715, 21.038], [5.578, 6.217, 21.042], [4.046, 8.14, 18.462], [8.848, 7.889, 18.519], [9.414, 0.972, 20.555], [1.442, 4.467, 20.753], [9.454, 9.719, 22.506], [9.452, 2.719, 22.508], [7.736, 6.203, 18.742], [9.455, 6.217, 22.514], [8.245, 1.219, 16.489], [10.174, 8.071, 17.065], [1.28, 9.459, 17.149], [8.904, 4.491, 18.522], [6.692, 4.468, 20.752], [1.741, 5.734, 12.347], [0.102, 2.787, 18.802], [7.512, 4.472, 17.008], [4.164, 0.966, 20.558], [7.015, 6.216, 22.571], [4.205, 9.718, 22.516], [2.732, 2.313, 15.584], [6.691, 2.571, 16.984], [8.159, 0.967, 22.14], [2.885, 9.952, 18.247], [4.205, 6.214, 22.511], [8.164, 7.966, 22.142], [1.447, 7.966, 20.752], [2.91, 4.464, 22.142], [7.011, 2.719, 22.569], [6.695, 7.965, 20.754], [5.574, 2.718, 21.042], [7.013, 9.715, 22.568], [9.361, 0.981, 18.362], [0.464, 0.914, 16.942], [5.575, 9.716, 21.043], [8.047, 2.597, 18.62], [8.173, 9.787, 18.152], [0.325, 2.717, 21.039], [0.305, 3.086, 14.932], [8.162, 4.467, 22.141], [1.439, 0.966, 20.751], [1.27, 2.894, 17.01], [0.327, 6.218, 21.042], [5.353, 2.726, 18.878], [6.343, 6.16, 16.854], [4.17, 7.972, 20.561], [4.201, 2.716, 22.51], [4.394, 3.402, 15.225], [0.436, 5.809, 14.959], [0.528, 9.273, 14.112], [1.502, 6.846, 13.758], [0.27, 6.407, 11.143], [1.418, 8.247, 15.387], [0.121, 3.942, 10.187], [4.927, 8.051, 16.685], [0.915, 3.077, 13.014], [9.378, 9.689, 14.73], [9.952, 1.223, 15.052], [3.437, 1.13, 13.324], [4.917, 9.746, 15.839], [6.44, 3.022, 14.984]]}, "structure_after_r2SCAN": {"cell_angstrom": [10.5, 10.5, 28.0], "elements": "O Si O Si O O O Si Si Si Si O O O O O O O Si O O O O O O O O Si Si O O O Si Si Si Si O O O O O Si O Si Si O O Si O O O Si Si Si O O Si O O O O O O O O O O Si Si O O Si O O O O Hf O Hf O Hf O O O O O O O Hf O O O O Hf O Hf Hf Hf Hf Hf O O O O O O O O Hf Hf O O O O O O O O Hf Hf O O Hf O Hf O O Hf O Hf O Hf O O Hf O Hf O Hf Hf O Hf O O Li O Ga Li Li O Li O Li O Li O Ga O", "tags": "11100011011101111000110011011101001011001111000111100000000100000100000112211211111112122112122122112222121111211122211212222222211211212212112211111111111111", "positions_angstrom": [[7.331, 7.748, 16.531], [3.805, 2.121, 12.126], [6.826, 2.632, 10.144], [8.991, 2.382, 6.532], [5.299, 9.043, 7.431], [9.316, 6.219, 5.446], [2.903, 10.246, 15.508], [9.399, 1.476, 11.416], [4.609, 7.704, 8.014], [2.978, 5.049, 11.7], [6.753, 2.65, 11.778], [1.759, 10.186, 10.384], [9.418, 9.768, 7.793], [-0.033, 2.64, 11.475], [6.051, 5.727, 14.727], [4.393, 5.893, 11.58], [4.566, 5.032, 9.322], [3.86, 3.095, 8.319], [1.38, 1.75, 6.891], [6.755, 5.609, 5.438], [3.351, 3.65, 12.538], [4.825, 7.584, 9.62], [10.026, 8.776, 5.445], [5.055, 3.831, 6.179], [6.631, 4.107, 12.487], [8.854, 1.045, 9.938], [8.08, 2.36, 7.886], [5.323, 6.113, 10.206], [9.779, 4.527, 14.995], [0.871, 8.518, 12.439], [10.437, 7.407, 7.643], [8.064, 1.834, 12.315], [5.292, 5.45, 6.112], [2.692, 6.386, 6.463], [2.612, 0.81, 9.592], [8.342, 5.941, 9.072], [6.898, 5.793, 10.005], [9.601, 5.5, 9.941], [0.071, 2.704, 6.804], [8.96, 0.892, 5.827], [2.27, 4.51, 10.224], [2.38, 1.0, 14.615], [8.377, 4.597, 14.276], [0.54, 9.486, 11.174], [9.948, 10.167, 6.295], [8.339, 5.241, 7.631], [8.464, 3.611, 5.613], [7.546, 1.553, 9.153], [10.029, 0.037, 11.869], [0.896, 0.587, 14.164], [5.377, 1.868, 12.095], [4.161, 2.634, 6.797], [5.199, 0.071, 7.946], [8.218, 5.172, 6.012], [0.951, 0.298, 6.292], [2.693, 2.35, 6.125], [10.4, 7.28, 6.013], [2.547, 5.174, 7.556], [3.906, 0.121, 8.924], [10.354, 8.517, 10.064], [8.208, 7.57, 8.912], [5.4, 6.366, 7.479], [3.919, 6.022, 5.428], [6.625, 0.3, 8.653], [1.715, 1.569, 8.454], [3.1, 1.85, 10.715], [4.995, 1.237, 6.82], [9.597, 8.398, 8.643], [3.162, 4.442, 8.884], [3.12, 7.67, 7.357], [1.366, 6.71, 5.611], [6.759, 4.411, 14.104], [5.062, 0.951, 16.698], [1.395, 9.75, 22.414], [1.396, 6.252, 22.418], [1.882, 4.831, 17.224], [3.594, 4.326, 18.241], [1.393, 2.749, 22.414], [7.652, 9.681, 15.813], [10.057, 6.197, 18.657], [3.894, 0.978, 18.334], [1.896, 7.623, 17.723], [2.516, 2.504, 18.14], [9.814, 4.542, 16.676], [4.608, 6.244, 18.544], [3.8, 4.502, 20.404], [6.098, 9.776, 14.69], [9.05, 4.508, 20.403], [2.546, 8.001, 21.99], [4.966, 9.736, 18.84], [-0.205, 9.794, 18.782], [9.053, 8.0, 20.405], [4.679, 4.319, 16.658], [2.542, 1.0, 21.987], [6.321, 1.003, 20.601], [0.584, 6.452, 16.778], [-0.04, 9.75, 20.885], [5.211, 6.252, 20.889], [3.725, 8.171, 18.312], [8.515, 7.927, 18.355], [9.046, 1.006, 20.402], [1.075, 4.502, 20.6], [9.086, 9.754, 22.353], [9.084, 2.754, 22.354], [7.4, 6.238, 18.578], [9.088, 6.252, 22.36], [7.95, 1.257, 16.327], [9.854, 8.095, 16.915], [0.964, 9.497, 17.036], [8.586, 4.525, 18.363], [6.325, 4.503, 20.598], [1.729, 5.757, 12.34], [-0.237, 2.838, 18.654], [7.219, 4.505, 16.849], [3.796, 1.001, 20.404], [6.647, 6.251, 22.417], [3.837, 9.753, 22.362], [2.459, 2.377, 15.458], [6.382, 2.606, 16.826], [7.792, 1.002, 21.986], [2.56, 9.985, 18.138], [3.837, 6.249, 22.358], [7.796, 8.001, 21.988], [1.08, 8.001, 20.598], [2.542, 4.499, 21.988], [6.644, 2.754, 22.415], [6.327, 8.0, 20.6], [5.207, 2.753, 20.888], [6.646, 9.75, 22.415], [9.026, 1.019, 18.202], [0.155, 0.955, 16.815], [5.208, 9.751, 20.889], [7.717, 2.63, 18.464], [7.841, 9.828, 17.99], [-0.043, 2.752, 20.885], [0.036, 3.121, 14.815], [7.794, 4.502, 21.988], [1.071, 1.001, 20.598], [0.966, 2.934, 16.883], [-0.041, 6.253, 20.888], [5.025, 2.754, 18.723], [6.045, 6.201, 16.715], [3.802, 8.007, 20.407], [3.834, 2.751, 22.357], [4.096, 3.507, 15.024], [0.204, 5.837, 14.81], [0.299, 9.328, 14.013], [1.371, 6.918, 13.699], [0.248, 6.489, 11.115], [1.153, 8.283, 15.299], [0.144, 4.003, 10.233], [4.615, 8.065, 16.534], [0.85, 3.113, 13.017], [9.135, 9.735, 14.601], [9.678, 1.265, 14.915], [3.281, 1.144, 13.284], [4.647, 9.762, 15.692], [6.16, 3.077, 14.834]]}, "run_times": ["melt and quench of 2 cells with the learned potential PET-MAD, 64 runs (158 atoms): 2,067 to 6,569 s each on 4 vCPUs (AMD EPYC, Intel Xeon).", "r²SCAN relaxation, 126 runs (158 atoms): 96 to 869 s each on 16 vCPUs (AMD EPYC, Intel Xeon).", "HSE06 single point, 4 runs (158 atoms): 362 to 880 s each on 16 vCPUs (AMD EPYC, Intel Xeon)."]}